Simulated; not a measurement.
{"formula": "NaCoZr2F11", "space_group": "C2/m", "property": "infrared spectrum", "method": {"name": "r²SCAN+U (U = 2.3 eV on Co), from the harmonic vibrations at Γ and the Born charges, with those charges from Berry phases, and with the electronic permittivity in HSE06", "program": "dft", "known_error": "In our tests of r²SCAN on 200 measured infrared and Raman lines of 41 crystals, half of the frequencies were within 1.6% and nine in ten within 7%, soft ones worst, but no intensity was compared with a measurement; none of those tests was on a magnet."}, "notes": ["In our tests HSE06's electronic permittivity was 5% below the measured one in MnO, and 7 to 25% below PBEsol+U's in four oxides.", "By symmetry, the optical modes are 10Ag + 8Bg, seen in Raman spectra alone; and 9Au + 15Bu, seen in infrared spectra alone.", "Only a few kinds of bond are examined in naming a mode's motion, so it may also stretch others.", "The magnetic order has less symmetry than the atoms, and the modes are averaged over its domains, so any splitting that it causes is left out.", "The lines are at their harmonic, transverse frequencies, and a negative one is imaginary. Stability away from Γ wasn't calculated. Intensities are areas, averaged over directions and for a mole of the formula as it's written. A relative one has the largest as 100, and is null where symmetry forbids the line. Brackets give the direction of the field that is absorbed. Only the main shares of the kinetic energy are given.", "The remaining notes are on the crystal's structure and ground state.", "In our tests on five chlorides and bromides, the gap in r²SCAN with a U was up to 1.5 eV too narrow. We have tested no fluoride, whose gap may be several eV too narrow.", "r²SCAN+U can choose the wrong magnetic order, or give one to a crystal that really has none."], "caution": "Some of these results are doubtful; see the notes after them.", "structure": {"cell": {"a": 9.134, "b": 6.704, "c": 7.792, "beta": 116.32}, "sites": [["Na", "2a", 0, 0, 0], ["Co", "2c", 0, 0, 0.5], ["Zr", "4i", 0.4943, 0, 0.7646], ["F", "2d", 0, 0.5, 0.5], ["F", "4g", 0, 0.328, 0], ["F", "4i", 0.2467, 0, 0.6502], ["F", "4i", 0.2672, 0, 0.1078], ["F", "8j", 0.0167, 0.2039, 0.3109]], "relaxed_in": "r²SCAN+U (U = 2.3 eV on Co)", "starting_structure": "a measured one from the Crystallography Open Database"}, "values": {"infrared_active_lines": 24, "strongest_line_cm-1": null, "as_calculated_for_the_unstable_structure": {"strongest_line_cm-1": 439, "its_intensity_km_per_mol": 1187, "total_intensity_km_per_mol": 5098, "highest_polar_longitudinal_frequency_cm-1": 679, "lines": [{"frequency_cm-1": -60, "symmetry": "Bu (⊥ b)", "relative_intensity": 4, "raman_active": false, "kinetic_energy": "Na 88%"}, {"frequency_cm-1": 17, "symmetry": "Bg", "relative_intensity": null, "raman_active": true, "kinetic_energy": "F 100%"}, {"frequency_cm-1": 41, "symmetry": "Bu (⊥ b)", "relative_intensity": 3, "raman_active": false, "kinetic_energy": "F 93%"}, {"frequency_cm-1": 79, "symmetry": "Ag", "relative_intensity": null, "raman_active": true, "kinetic_energy": "F 86%"}, {"frequency_cm-1": 82, "symmetry": "Bg", "relative_intensity": null, "raman_active": true, "kinetic_energy": "F 97%"}, {"frequency_cm-1": 92, "symmetry": "Au (∥ b)", "relative_intensity": 0, "raman_active": false, "kinetic_energy": "F 96%"}, {"frequency_cm-1": 113, "symmetry": "Bu (⊥ b)", "relative_intensity": 1, "raman_active": false, "kinetic_energy": "F 97%"}, {"frequency_cm-1": 116, "symmetry": "Au (∥ b)", "relative_intensity": 0, "raman_active": false, "kinetic_energy": "F 93%"}, {"frequency_cm-1": 134, "symmetry": "Bg", "relative_intensity": null, "raman_active": true, "kinetic_energy": "F 77%, Zr 23%"}, {"frequency_cm-1": 138, "symmetry": "Au (∥ b)", "relative_intensity": 25, "raman_active": false, "kinetic_energy": "F 74%, Co 17%"}, {"frequency_cm-1": 139, "symmetry": "Ag", "relative_intensity": null, "raman_active": true, "kinetic_energy": "F 95%"}, {"frequency_cm-1": 145, "symmetry": "Bu (⊥ b)", "relative_intensity": 18, "raman_active": false, "kinetic_energy": "F 79%, Zr 19%"}, {"frequency_cm-1": 175, "symmetry": "Ag", "relative_intensity": null, "raman_active": true, "kinetic_energy": "F 66%, Zr 34%"}, {"frequency_cm-1": 182, "symmetry": "Bg", "relative_intensity": null, "raman_active": true, "kinetic_energy": "F 71%, Zr 29%"}, {"frequency_cm-1": 197, "symmetry": "Bu (⊥ b)", "relative_intensity": 5, "raman_active": false, "kinetic_energy": "Co 41%, F 34%, Zr 25%"}, {"frequency_cm-1": 203, "symmetry": "Au (∥ b)", "relative_intensity": 0, "raman_active": false, "kinetic_energy": "Co 47%, Na 34%, F 17%"}, {"frequency_cm-1": 206, "symmetry": "Au (∥ b)", "relative_intensity": 1, "raman_active": false, "kinetic_energy": "F 98%"}, {"frequency_cm-1": 216, "symmetry": "Bu (⊥ b)", "relative_intensity": 25, "raman_active": false, "kinetic_energy": "F 68%"}, {"frequency_cm-1": 217, "symmetry": "Ag", "relative_intensity": null, "raman_active": true, "kinetic_energy": "F 74%, Zr 26%"}, {"frequency_cm-1": 220, "symmetry": "Bu (⊥ b)", "relative_intensity": 4, "raman_active": false, "kinetic_energy": "F 63%, Co 29%"}, {"frequency_cm-1": 228, "symmetry": "Bg", "relative_intensity": null, "raman_active": true, "kinetic_energy": "F 80%, Zr 20%"}, {"frequency_cm-1": 240, "symmetry": "Bu (⊥ b)", "relative_intensity": 0, "raman_active": false, "kinetic_energy": "Na 52%, F 30%, Co 19%"}, {"frequency_cm-1": 248, "symmetry": "Bg", "relative_intensity": null, "raman_active": true, "kinetic_energy": "F 97%"}, {"frequency_cm-1": 269, "symmetry": "Ag", "relative_intensity": null, "raman_active": true, "kinetic_energy": "F 78%, Zr 22%"}, {"frequency_cm-1": 287, "symmetry": "Bu (⊥ b)", "relative_intensity": 6, "raman_active": false, "kinetic_energy": "Co 29%, Zr 25%, F 24%"}, {"frequency_cm-1": 300, "symmetry": "Au (∥ b)", "relative_intensity": 2, "raman_active": false, "kinetic_energy": "Na 48%, Zr 20%, F 19%"}, {"frequency_cm-1": 303, "symmetry": "Bu (⊥ b)", "relative_intensity": 38, "raman_active": false, "kinetic_energy": "F 52%, Co 39%"}, {"frequency_cm-1": 333, "symmetry": "Ag", "relative_intensity": null, "raman_active": true, "kinetic_energy": "Zr 67%, F 33%"}, {"frequency_cm-1": 353, "symmetry": "Au (∥ b)", "relative_intensity": 5, "raman_active": false, "kinetic_energy": "F 96%"}, {"frequency_cm-1": 379, "symmetry": "Bg", "relative_intensity": null, "raman_active": true, "kinetic_energy": "F 87%", "motion": "stretches Zr–F"}, {"frequency_cm-1": 401, "symmetry": "Au (∥ b)", "relative_intensity": 0, "raman_active": false, "kinetic_energy": "F 88%"}, {"frequency_cm-1": 406, "symmetry": "Bu (⊥ b)", "relative_intensity": 38, "raman_active": false, "kinetic_energy": "F 94%", "motion": "stretches Zr–F"}, {"frequency_cm-1": 434, "symmetry": "Bg", "relative_intensity": null, "raman_active": true, "kinetic_energy": "F 90%", "motion": "stretches Zr–F"}, {"frequency_cm-1": 439, "symmetry": "Au (∥ b)", "relative_intensity": 100, "raman_active": false, "kinetic_energy": "F 74%, Zr 26%", "motion": "stretches Zr–F"}, {"frequency_cm-1": 445, "symmetry": "Ag", "relative_intensity": null, "raman_active": true, "kinetic_energy": "F 94%", "motion": "stretches Zr–F and Co–F"}, {"frequency_cm-1": 467, "symmetry": "Bu (⊥ b)", "relative_intensity": 15, "raman_active": false, "kinetic_energy": "F 96%", "motion": "stretches Zr–F"}, {"frequency_cm-1": 500, "symmetry": "Bu (⊥ b)", "relative_intensity": 61, "raman_active": false, "kinetic_energy": "F 92%", "motion": "stretches Zr–F"}, {"frequency_cm-1": 520, "symmetry": "Ag", "relative_intensity": null, "raman_active": true, "kinetic_energy": "F 94%", "motion": "stretches Zr–F"}, {"frequency_cm-1": 551, "symmetry": "Bu (⊥ b)", "relative_intensity": 68, "raman_active": false, "kinetic_energy": "F 85%, Zr 15%", "motion": "stretches Zr–F"}, {"frequency_cm-1": 583, "symmetry": "Ag", "relative_intensity": null, "raman_active": true, "kinetic_energy": "F 82%, Zr 18%", "motion": "stretches Zr–F"}, {"frequency_cm-1": 608, "symmetry": "Ag", "relative_intensity": null, "raman_active": true, "kinetic_energy": "F 98%", "motion": "stretches Zr–F"}, {"frequency_cm-1": 629, "symmetry": "Bu (⊥ b)", "relative_intensity": 9, "raman_active": false, "kinetic_energy": "F 96%", "motion": "stretches Zr–F"}]}}, "ground_state": {"method": "r²SCAN+U", "program": "dft", "energy_above_hull_meV_per_atom": 6, "magnetic_order": "antiferromagnetic", "kind_of_order_is_decided_in_this_method": false}, "notes_on_the_results": {"notes": ["No line or strength counts as a value, since the structure is unstable.", "The Born charges, as means over directions and each element's atoms, are 1.17 for Na, 2.46 for Co, 4.64 for Zr and −1.17 for F. A line's dipole needn't follow from the mean Born charges, since their principal values run from −2.71 to −0.50 for F.", "An imaginary frequency means that in r²SCAN+U the crystal would distort along that vibration. Moving the atoms along the vibration at 60i cm⁻¹ would lower the space group to Cm.", "The remaining notes are on the crystal's structure and ground state.", "The magnetic order is undecided, since the lowest states are too close to rank with confidence.", "The gap depends on the order: in r²SCAN+U and on the same k-points, another state, with a net moment of 3.0 μB per formula unit, has a gap that is 0.06 eV narrower."]}, "run_times": {"this_property": ["r²SCAN+U finite-difference Γ-point phonons with their ground state (30 atoms, 24 k-points, spin-polarised): 3.3 h on 16 vCPUs (AMD EPYC).", "r²SCAN+U single point with Berry-phase polarisation, 46 runs (30 atoms, 36 k-points, spin-polarised): 20 s to 2.0 min each on 16 vCPUs, summing to 40 min.", "HSE06 single point (30 atoms, 6 k-points, spin-polarised): 18 min on 16 vCPUs (AMD EPYC).", "HSE06 DFPT permittivity and Born charges with their ground state (30 atoms, 6 k-points, further k-points of its own for the field's response, spin-polarised): 4.0 min on 32 vCPUs (AMD EPYC).", "Together these used 71 vCPU-hours."]}}